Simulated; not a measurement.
{"formula": "Sb2Te3", "space_group": "C2/m", "property": "band gap", "method": {"name": "HSE06, without phonons or spin–orbit coupling, but for the values that name the coupling", "program": "dft", "known_error": "In our tests HSE06 closed several narrow gaps, of up to 0.3 eV, and an optical one of 0.75 eV. A zero can also be false where the real crystal has a lower symmetry."}, "notes": ["The calculation keeps the crystal's symmetry, so it could miss a gap that needs orbitals or charges to order, or atoms to pair."], "caution": "The crystal's structure or ground state is in some doubt; see the notes after the results.", "structure": {"cell": {"a": 23.484, "b": 4.287, "c": 6.31, "beta": 90.14}, "sites": [["Sb", "4i", 0.0019, 0, 0.25], ["Sb", "4i", 0.2037, 0, 0.2498], ["Te", "4i", 0.2059, 0, 0.7501], ["Te", "4i", 0.395, 0, 0.7491], ["Te", "4i", 0.4146, 0, 0.2492]], "relaxed_in": "r²SCAN+rVV10", "starting_structure": "a calculated one from the Alexandria database"}, "values": {"band_gap_eV": 0.0, "band_gap_with_spin_orbit_eV": 0.0}, "measured": ["Measured on Sb2Te3 (tetradymite, R-3m): band gap 0.3 eV (298 K).", "Measured on Sb2Te3 (phase not stated): band gap 0.3 eV (approximate value, p-type)."], "ground_state": {"method": "r²SCAN+rVV10", "program": "dft", "energy_above_hull_meV_per_atom": 78, "band_gap_eV": 0.0, "band_gap_with_spin_orbit_eV": 0.0, "magnetic_order": "none"}, "notes_on_the_results": {"notes": ["When HSE06 is made self-consistent with spin–orbit coupling, there is still no gap.", "The remaining notes are on the crystal's structure and ground state.", "The crystal's structure is within 0.1 Å of space group Cmcm.", "Started from a learned potential's guess instead, DFT relaxes the crystal into another form, with space group C2/m and 32.12 Å³ per atom, which is 7 meV per atom lower.", "The crystal lies 78 meV per atom above another structure of this formula, a measured one (COD 9007590) in space group R-3m, whose strongest bonds, judged by their lengths, form layers."]}, "run_times": {"this_property": ["HSE06 single point with band energies (10 atoms, 64 k-points, bands at 8 k-points): 6.9 min on 16 vCPUs (AMD EPYC).", "r²SCAN+SOC single point with band energies (10 atoms, 100 k-points, with a search for the band edges over many further k-points): 64 s on 16 vCPUs (AMD EPYC).", "HSE06+SOC single point with band energies (10 atoms, 64 k-points, bands at 4 k-points): 3.8 min on 32 vCPUs (AMD EPYC).", "r²SCAN single point (10 atoms, 36 k-points): 8 s on 4 vCPUs (AMD EPYC).", "r²SCAN single point (10 atoms, 336 k-points): 12 s on 16 vCPUs (AMD EPYC).", "r²SCAN single point with band energies (10 atoms, 160 k-points, bands at 204 k-points): 17 s on 16 vCPUs (AMD EPYC).", "Together these used 4.3 vCPU-hours."]}}